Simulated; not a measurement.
{"formula": "LaSc2S4", "space_group": "Cmcm", "property": "Bader charges", "method": {"name": "r²SCAN, with Bader's analysis of the density", "program": "our DFT code", "known_error": "In our tests on over 100 crystals, our DFT code's and VASP's mean charges of an element differed by 0.01 e in the median, and by about 0.3 e at most, in perchlorates, where our DFT code's match a calculation with all the electrons."}, "notes": ["Sites are numbered by element in the order of the structure's list, and are given only where an element's atoms differ by 0.05 e or more.", "A Bader charge is not an oxidation state: in a salt it's usually smaller, and in an alloy it also counts how the atoms share the space.", "Our own script averages the atoms' charges, and gives any maximum of the density on a bond between two like atoms of a non-metal or metalloid to those atoms.", "Electrons between the atoms, as in an electride, count as an atom's unless the density has a maximum there."], "values": {"mean_charges_e": {"La": 1.86, "Sc": 1.79, "S": -1.36}, "charges_of_unlike_sites_e": {"S1": -1.44, "S2": -1.3, "S3": -1.35}, "mean_basin_volumes_Å3": {"La": 20.6, "Sc": 10.5, "S": 26.8}}, "structure": {"cell": {"a": 3.813, "b": 12.258, "c": 12.746}, "sites": [["La", "4c", 0, 0.1183, 0.25], ["Sc", "8f", 0, 0.3709, 0.0623], ["S", "4a", 0, 0, 0], ["S", "4c", 0, 0.4435, 0.25], ["S", "8f", 0, 0.2684, 0.6141]], "relaxed_in": "r²SCAN", "starting_structure": "a calculated one from the Alexandria database"}, "ground_state": {"method": "r²SCAN", "program": "our DFT code", "energy_above_hull_meV_per_atom": 3, "magnetic_order": "none"}, "run_times": {"this_property": ["Our DFT code, r²SCAN single point with Bader charges (14 atoms, 324 k-points): 17 s on 16 vCPUs (AMD EPYC)."]}}